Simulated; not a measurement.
{"formula": "KLuW2O8", "space_group": "C2/c", "property": "large polarons", "method": {"name": "r²SCAN, by Fröhlich's model and Feynman's solution of it, from the band masses, the Born charges and the vibrations at Γ", "program": "dft", "known_error": "In our tests on six simple semiconductors and halides, the electrons' coupling lay within 20% of the value that follows from measurements in five (listed by Devreese, arXiv:cond-mat/0004497) and was half of it in CuCl (whose measured phonon we took from memory), and holes, edges of d or f bands and compounds of Pb, Bi or Po weren't tested."}, "notes": ["Spin–orbit coupling is left out. Where an edge is made of the levels of W, other than s levels, it can change that carrier's mass severalfold, and the other values change with the mass.", "r²SCAN puts lutetium's filled 4f level too high, which may make the holes too heavy. In our tests on 66 wide-gap oxides of Lu, their conductivity mass in r²SCAN was typically 1.5 times that on HSE06's bands, and in 20 it was over twice that.", "Masses are in electron masses, at the polar phonons' energy from each band edge, and α is the Fröhlich coupling. The model leaves out short-range forces, which can trap a carrier whatever its α.", "Here k is in the reciprocal vectors of the cell that is given.", "The remaining notes are on the crystal's structure and ground state.", "In a wide-gap oxide of Ti, V, Nb, Ta, Mo or W, the gap in r²SCAN is typically 0 to 15% below the measured edge of absorption, by our tests."], "caution": "The crystal's structure or ground state is in some doubt; see the notes after the results.", "values": {"electron_frohlich_coupling": 5.12, "electron_polaron_binding_meV": 344, "electron_polaron_mass_m_e": null, "hole_frohlich_coupling": null, "hole_polaron_binding_meV": null, "hole_polaron_mass_m_e": null, "mean_longitudinal_polar_phonon_meV": 63}, "structure": {"cell": {"a": 10.631, "b": 10.242, "c": 7.49, "beta": 130.85}, "sites": [["K", "4e", 0, 0.201, 0.25], ["Lu", "4e", 0, 0.773, 0.25], ["W", "8f", 0.1978, 0.4994, 0.2353], ["O", "8f", 0.0219, 0.3903, 0.967], ["O", "8f", 0.1258, 0.0849, 0.6893], ["O", "8f", 0.1919, 0.4238, 0.4447], ["O", "8f", 0.2202, 0.1573, 0.1209]], "relaxed_in": "r²SCAN", "starting_structure": "a measured one from the Crystallography Open Database"}, "ground_state": {"method": "r²SCAN", "program": "dft", "energy_above_hull_meV_per_atom": 0, "magnetic_order": "none"}, "notes_on_the_results": {"notes": ["ε∞ is 4.14 and ε₀ is 13.0, and 1/ε∞ − 1/ε₀, as a mean over directions, is 0.164. The longitudinal polar modes that screen most lie between 23 and 116 meV. One mean stands for them only roughly.", "Electrons, at a point near k = (0, 0.39, 0): the conductivity mass is 3.7, and α uses ⟨√m⟩² = 4.0. Summed over the polar modes, α is 5.12, and with a mean phonon of 62 meV the length √(ħ/2mω) is 3.9 Å. The polaron is bound by 344 meV, and its mass is 26. With the band's anisotropy, the coupling adds to the polaron's mass, to first order, as α = 6.79 would in a round band. By direction and band, the masses run from about 1.7 to 25 or more, so one mass stands for them only roughly. The polaron's mass counts as no value, since at so strong a coupling it rises steeply with any error in α, and the carrier may trap itself.", "Holes, at a point near k = (0.23, 0.41, −0.17): the conductivity mass is 6.1, and α uses ⟨√m⟩² = 6.4. Summed over the polar modes, α is 6.48, and with a mean phonon of 62 meV the length √(ħ/2mω) is 3.1 Å. The polaron is bound by 459 meV, and its mass is 95. With the band's anisotropy, the coupling adds to the polaron's mass, to first order, as α = 8.09 would in a round band. By direction and band, the masses run from about 2.4 to 40 or more, so one mass stands for them only roughly. The polaron's binding and mass are unsure, since so strongly coupled a carrier may well trap itself and hop, which a large polaron's model doesn't describe. Many carriers would lie further from the edge than the band was followed, so the conductivity mass and the polaron's mass are rough. None of these numbers for the holes counts as a value, since in r²SCAN another valley at a point near k = (0.11, 1, −0.08), or a flat stretch of the band, lies within 0.05 eV of their edge, and the model leaves that out.", "Each band within 0.12 eV of an edge is calculated out to 0.4 Å⁻¹ from it, and interpolated smoothly between the calculated directions. The conductivity mass is from the carriers' mean squared speed in those bands, by Boltzmann's weights. Their kT is set to two fifths of the phonons' energy, so that a parabolic band's current would be carried at that energy.", "For the coupling and the range of masses, a band is taken as a parabola in each direction, which understates α and the polaron's mass where it flattens further out. Where it doesn't reach the phonons' energy, the parabola is fitted where it comes nearest to that, and is rough. In the coupling, a split-off band counts by its Boltzmann factor at 300 K, or is left out if it's over 0.04 eV away and flat in some direction. A polaron's mass is the conductivity mass times the factor that Feynman's whole solution gives for the ellipsoid that best fits its band.", "The remaining notes are on the crystal's structure and ground state.", "Learned potentials relaxed some other structures of this formula and put them higher, and DFT didn't calculate them, so one may still be lower."]}, "run_times": {"this_property": ["r²SCAN DFPT Γ-point phonons, permittivity and Born charges with their ground state (24 atoms, 3×3×3 k-mesh, further k-points of its own for the field's response): 40 s on 16 vCPUs (AMD EPYC).", "r²SCAN single point with band energies, 2 runs (24 atoms, 3×3×3 k-mesh): 16 s (bands at 197 k-points) and 63 s (bands at 393 k-points) on 16 vCPUs.", "r²SCAN single point with band energies, 4 runs (24 atoms, 3×3×3 k-mesh): from 10 s (bands at 1 k-point) to 17 s (bands at 15 k-points) on 4 vCPUs (Intel Xeon), summing to 51 s.", "Together these used 35 vCPU-minutes."]}}